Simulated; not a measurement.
{"formula": "MgAg8Al2", "space_group": "C2/m", "property": "optical response and colour of a metal", "method": {"name": "r²SCAN", "program": "dft", "known_error": "In our tests on 21 metals, its reflectance near 633 nm missed the measured one by 4 percentage points in the median, but by 19 to 28 in copper, TiN and AuAl₂, and in an earlier test by 38 in VN."}, "notes": ["The spectrum is that of independent particles, without local fields or spin–orbit coupling. The free electrons' damping isn't calculated, but taken as 0.1 eV. The transitions between bands are smeared by 0.1 eV, and their lifetimes, which would smooth peaks and dips, are left out.", "A reflectance is a flat surface's at normal incidence, and the colour is that of its mirror reflection in daylight. They and ε are means over polarisations. The film is free-standing and has that mean ε, and the sunlight is AM1.5G. The sphere is far smaller than the wavelength, and a value for a range is a mean over photon energy.", "r²SCAN puts the filled d bands of Ag too high, so any transitions from them begin too low, in a true metal by some tenths of an eV.", "The lowest plasmon is taken as the first energy at which ε₁ rises through zero with an ε₂ under 2, or under 5 if that zero is sharp."], "structure": {"cell": {"a": 14.46, "b": 4.128, "c": 6.5, "beta": 107.1}, "sites": [["Mg", "2a", 0, 0, 0], ["Ag", "4i", 0.0981, 0, 0.4619], ["Ag", "4i", 0.182, 0, 0.92], ["Ag", "4i", 0.3577, 0, 0.7978], ["Ag", "4i", 0.4529, 0, 0.271], ["Al", "4i", 0.2751, 0, 0.3554]], "relaxed_in": "r²SCAN", "starting_structure": "a calculated one from the Alexandria database"}, "values": {"unscreened_plasma_energy_of_free_electrons_eV": 7.09, "least_unscreened_plasma_energy_over_polarisations_eV": 6.6, "polarisation_of_plasmon_and_onset": "in the direction in which the crystal conducts best", "lowest_plasmon_eV": null, "interband_onset_eV": null, "reflectance_percent": {"450 nm": 64, "550 nm": 66, "633 nm": 77, "650 nm": 79}, "permittivity_at_633_nm": {"ε1": -14, "ε2": 9.2}, "interband_ε2": {"0.5 eV": 80, "0.75 eV": 44, "1 eV": 30, "1.25 eV": 20, "1.5 eV": 12, "2 eV": 8.6, "3 eV": 7.7, "5 eV": 3.4}, "plasmonic_quality_−ε1/ε2_at_633_nm": 1.5, "colour_CIELAB": {"L*": 86, "a*": 4, "b*": 4, "C*": 6}, "sunlight_absorbed_by_an_opaque_piece_percent": 21, "daylight_through_a_10_nm_film_percent": 34, "width_of_hyperbolic_range_eV": 0.0, "absorption_of_a_small_sphere_in_water_um2_per_um3": {"400 to 700 nm": 21, "700 to 1350 nm": 2.0}, "mean_interband_ε2_from_800_to_2500_nm": 34}, "ground_state": {"method": "r²SCAN", "program": "dft", "energy_above_hull_meV_per_atom": 16, "magnetic_order": "none"}, "notes_on_the_results": {"notes": ["The free electrons' plasma energy is 7.09 eV (7.4 along b, 7.2 at 41° from a and 6.6 at 24° from c). The plasmon is given for light polarised in the direction in which the crystal conducts best. That polarisation's ε₁ first rises through zero at 7.56 eV, but with an ε₂ of 2.3 that is too damped to count as a plasmon. With such a loss a zero counts only if its width is under a fifth of its energy, and this one's width is more than that energy. That polarisation has no plasmon up to 22 eV.", "For light polarised in the direction in which the crystal conducts best, the ε₂ of the transitions between bands is already over 1 at 0.3 eV, the lowest energy that is looked at, so no onset is given.", "At 633 nm, depending on the polarisation, the reflectance runs from 74 to 80%, a contrast of 6 points.", "The absorption of a small sphere of it in water has no strong, clear peak between 0.5 and 5 eV, but rises to 131 μm² per μm³ by 5 eV. The sphere's plasmon needs ε₁ near −3.5 and a small ε₂.", "From 7.38 eV to 8 eV, the highest that is looked at, ε₁ is negative for one polarisation and positive for another. But to count as hyperbolic it has to be larger in size than ε₂ in both, and no such range is 0.05 eV wide. Within that stretch it comes nearest at 7.95 eV, where ε is −0.08 + 2.2i at 17° from c and 0.07 + 2.2i at 34° from a."]}, "run_times": {"this_property": ["r²SCAN single point with independent-particle optics (11 atoms, 360 k-points, 180-point k-mesh for the optics, 142 bands, k·p interpolation between the k-points): 62 s on 16 vCPUs (AMD EPYC)."]}}